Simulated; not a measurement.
{"formula": "MgAl4VO8", "space_group": "R3m", "property": "orbital make-up of the electronic states", "method": {"name": "r²SCAN+U (U = 1 eV on V), with Löwdin's projections of the states", "program": "our DFT code", "known_error": "In our tests on eleven compounds of Cr to Ni, VASP's U, which acts on other orbitals than our DFT code's, gave the d states 1 to 9 points more of the valence edge, in one made the lowest empty state another band's, and moved the d states' centre up by up to 0.4 eV and the anion's p down by up to 0.6 in the five where those were compared, while another choice of orbitals often changes a share by 10 to 60% of itself."}, "notes": ["Our DFT code projects the states on free atoms' orbitals, made orthogonal by Löwdin's method, and our own script averages over energy, so counts and shares are approximate.", "A shell's centre is the mean energy of the middle 80% of its filled states, over all its element's atoms, and its marks are the means around their 10% and 90% points. Its count includes its share of the bonds, so a formally empty shell has one too.", "What a shell has below the lowest energy that is counted, as in the 2s bands of N, O and F, is left out, so its count can be short.", "Energies are from the valence-band top, and states are counted down to −12 eV. A shell may have gaps between its marks, so its centre is a mean and needn't be a level. Weight in a distant band can pull a mark far out, and the centre too.", "The U lowers the filled states of the shell that it acts on and raises the empty ones, so these figures depend on its size.", "The shares of the highest filled and the lowest empty state are means over any states that are degenerate with them. Those within 0.3 eV can differ, since a flatter band nearby can outweigh that state.", "The remaining notes are on the crystal's structure and ground state.", "In our tests on oxides, the gap in r²SCAN with a U missed measured ones by 0.5 eV on average, and was about as often too wide as too narrow.", "r²SCAN+U can choose the wrong magnetic order, or give one to a crystal that really has none."], "caution": "Some of these results are doubtful; see the notes after them.", "values": {"filled_shells": {"Al 3p": {"electrons_per_atom": 0.7, "centre_eV": -7.37, "lower_mark_eV": -9.0, "upper_mark_eV": -5.6}, "V 3d": {"electrons_per_atom": 3.6, "centre_eV": -1.03, "lower_mark_eV": -6.6, "upper_mark_eV": 0.0}, "O 2p": {"electrons_per_atom": 5.2, "centre_eV": -6.15, "lower_mark_eV": -8.7, "upper_mark_eV": -4.4}}, "shares_within_0.3_eV_of_the_valence_band_top_percent": {"V 3d": 89, "O 2p": 8, "the rest": 2}, "shares_within_0.3_eV_of_the_conduction_band_bottom_percent": {"Al 3p": 9, "O 2p": 3, "V 3d": 1, "the rest": 87}, "shares_of_the_highest_filled_state_percent": {"V 3d": 90, "O 2p": 9, "the rest": 1}, "shares_of_the_lowest_empty_state_percent": {"Al 3p": 6, "V 3d": 1, "O 2p": 1, "the rest": 93}}, "structure": {"cell": {"a": 5.707, "c": 14.285}, "sites": [["Mg", "3a", 0, 0, 0], ["Al", "3a", 0, 0, 0.2418], ["Al", "9b", 0.171, 0.829, 0.4548], ["V", "3a", 0, 0, 0.623], ["O", "3a", 0, 0, 0.3754], ["O", "3a", 0, 0, 0.8624], ["O", "9b", 0.1544, 0.8456, 0.7189], ["O", "9b", 0.1708, 0.8292, 0.1948]], "relaxed_in": "r²SCAN+U (U = 1 eV on V)", "starting_structure": "a calculated one from the Alexandria database"}, "ground_state": {"method": "r²SCAN+U", "program": "our DFT code", "energy_above_hull_meV_per_atom": 70, "magnetic_order": "antiferromagnetic"}, "notes_on_the_results": {"notes": ["The rest of the states lies in shells that aren't named, such as most elements' outer s, or in no orbital, as between the atoms. At the conduction-band bottom it is so large that the named shells are a poor description. Most metals' empty p shells aren't projected on, so their neighbours' counts and shares take in part of that weight.", "The remaining notes are on the crystal's structure and ground state.", "The lowest calculated mixture of competing phases rests on the fitted energy of V, with which that metal's compounds are usually off by 0.1 eV for each of its atoms, and seldom by over 0.3. Alloys and other metal-rich compounds of V are left out in r²SCAN+U, and one of them might lower the mixture."]}, "run_times": {"this_property": ["Our DFT code, r²SCAN+U single point with density of states (28 atoms, 5×5×5 k-mesh, 12×12×12 k-mesh for the density of states, spin-polarised): 3.6 min on 16 vCPUs (AMD EPYC)."]}}